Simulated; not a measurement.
{"formula": "Zr4Mn7Ge6", "space_group": "Im-3m", "property": "relaxed structure and formation energy", "method": {"name": "r²SCAN", "program": "dft", "known_error": "On magnetic metals in our tests, it missed measured formation enthalpies by 0.08 eV per atom and volumes by 2% on average. Its competing phases and elements may have used any of our builds. Put on one zero, their energies agreed within 0.13 meV per atom in nine of ten, but about one magnetic run in fifty ended in another state."}, "notes": ["A learned potential took the relaxation's first steps, and DFT finished it. No distortion of lower symmetry was looked for, except any that an order of spins or orbitals brings, so the crystal may be unstable against one.", "The hull is built from a list of measured and predicted phases of these elements, in the same method. Most of those were relaxed by a learned potential and then loosely by DFT, which in a few left the potential's cell as it was.", "In our tests the cohesive energies of 22 transition metals missed by 0.4 eV per atom on average, and a compound carries its elements' errors in proportion.", "The states at the Fermi level are averaged over about 0.1 eV.", "A label such as Mn1 counts that element's sites, in the structure's order.", "The formation energy is relative to ω-Zr (lower in r²SCAN than its usual form), antiferromagnetic δ-Mn (lower in r²SCAN than its usual form) and diamond Ge.", "Our list of phases has no other structure of this formula, so none was compared.", "r²SCAN can give a metal moments that are too large, or that the real one lacks, and can choose the wrong order.", "r²SCAN's large moments on Mn made several metals' volumes over 5% too large in our tests."], "structure": {"cell": {"a": 8.152}, "sites": [["Zr", "8c", 0.25, 0.25, 0.25], ["Mn", "2a", 0, 0, 0], ["Mn", "12d", 0.25, 0, 0.5], ["Ge", "12e", 0.3124, 0, 0]], "relaxed_in": "r²SCAN", "before_relaxation": {"source": "a calculated one from the Open Quantum Materials Database", "space_group": "Im-3m", "cell": {"a": 8.075}, "sites": [["Zr", "8c", 0.25, 0.25, 0.25], ["Mn", "2a", 0, 0, 0], ["Mn", "12d", 0.25, 0, 0.5], ["Ge", "12e", 0.3122, 0, 0]]}}, "values": {"formation_energy_eV_per_atom": -0.459, "energy_above_hull_meV_per_atom": 98, "cohesive_energy_eV_per_atom": 4.5, "band_gap_eV": 0.0, "states_at_fermi_level_per_eV_per_atom": 0.57, "unenhanced_sommerfeld_coefficient_mJ_per_K2_per_mol_of_atoms": 1.34, "density_g_per_cm3": 7.27, "volume_Å3_per_atom": 15.94, "magnetic_order": "ferrimagnetic", "kind_of_order_is_decided_in_this_method": true, "net_moment_μB_per_formula_unit": 13.65, "dimensions_of_bonding": 3, "is_polar": false, "nearest_neighbours_Å": {"Mn–Ge": 2.55, "Zr–Mn": 2.88}, "neighbours": {"Zr": "6 Mn at 2.88 Å and 6 Ge at 2.93 Å [distorted cuboctahedron]", "Mn1": "6 Ge at 2.55 Å [octahedron]", "Mn2": "4 Ge at 2.55 Å, 4 Zr at 2.88 Å and 4 Mn at 2.88 Å [cuboctahedron]", "Ge": "5 Mn at 2.55 Å and 4 Zr at 2.93 Å"}, "shortest_distances_of_other_pairs_Å": {"Ge–Ge": 3.06}, "lowest_mixture_of_other_formulas": [{"formula": "ZrMnGe", "space_group": "P-62m", "share_of_atoms": 0.684, "formation_energy_eV_per_atom": -0.711, "structure_is_by_analogy": true}, {"formula": "Mn5Ge3", "space_group": "P6_3/mcm", "share_of_atoms": 0.294, "formation_energy_eV_per_atom": -0.193, "structure_is_from": "the Materials Project"}, {"formula": "ZrGe2", "space_group": "Cmcm", "share_of_atoms": 0.022, "formation_energy_eV_per_atom": -0.625, "structure_is_from": "the Materials Project"}], "energy_above_that_mixture_meV_per_atom": 98}, "notes_on_the_results": {"notes": ["The relaxed crystal is itself among the listed phases, one built by analogy with a form of Zr₄Co₇Ge₆."]}, "run_times": {"relaxation_and_ground_state": ["The learned potential PET-OMat, first guess at the structure, which DFT may not use (17 atoms): 8 s on 4 vCPUs (AMD EPYC).", "r²SCAN single point, 9 runs (17 atoms, spin-polarised): from 19 s to 79 s (both of those: 5×5×5 k-mesh, light settings) on 4 vCPUs (Intel Xeon), summing to 5.8 min.", "r²SCAN single point, 8 runs (spin-polarised): from 12 s (17 atoms, 7×7×7 k-mesh) to 31 s (34 atoms, 54 k-points, light settings) on 16 vCPUs, summing to 2.9 min.", "r²SCAN relaxation, 3 runs (spin-polarised, 5 steps): from 18 s (17 atoms, 6×6×6 k-mesh) to 49 s (34 atoms, 5×5×5 k-mesh) on 16 vCPUs, summing to 88 s.", "r²SCAN single point with band energies (17 atoms, 7×7×7 k-mesh, bands at 50 k-points, spin-polarised): 16 s on 16 vCPUs (Intel Xeon).", "Together these used 98 vCPU-minutes."]}}